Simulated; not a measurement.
{"formula": "Sb2OTe2", "space_group": "C2/m", "property": "band gap under pressure", "method": {"name": "r²SCAN+rVV10, from cells of slightly less and more volume with the shape and atoms relaxed, at 0 K", "program": "dft", "known_error": "In our tests of r²SCAN on nine mostly stiff crystals without moments, the gap's dE/d ln V was on average 1.0 eV from the measured one and its dE/dP 7 meV per GPa, though a soft crystal's error per GPa can be many times that."}, "notes": ["Its molecules, chains or layers are only weakly bound to one another, so the modulus, and any slope per GPa, is rough.", "The remaining notes are on the crystal's structure and ground state.", "The ground state's two gaps alone don't show whether spin–orbit coupling has inverted the bands.", "Without spin–orbit coupling, a narrow gap in r²SCAN+rVV10 of a compound of Sb, Te, Hg or Tl can be too wide as well as too narrow."], "caution": "Some of these results are doubtful; see the notes after them.", "values": {"gap_slope_with_pressure_meV_per_GPa": -108, "gap_slope_with_log_volume_eV": 2.65, "least_direct_gap_slope_with_log_volume_eV": 2.91, "hydrostatic_bulk_modulus_GPa": 24.5}, "structure": {"cell": {"a": 12.039, "b": 4.227, "c": 11.207, "beta": 103.61}, "sites": [["Sb", "4i", 0.1138, 0, 0.3781], ["Sb", "4i", 0.2087, 0, 0.8801], ["O", "4i", 0.2591, 0, 0.0641], ["Te", "4i", 0.351, 0, 0.4078], ["Te", "4i", 0.4268, 0, 0.8213]], "relaxed_in": "r²SCAN+rVV10", "starting_structure": "a guess, made by putting other elements into another crystal's structure, and relaxing or resizing it with learned potentials"}, "ground_state": {"method": "r²SCAN+rVV10", "program": "dft", "energy_above_hull_meV_per_atom": 50, "band_gap_eV": 0.19, "band_gap_with_spin_orbit_eV": 0.16, "magnetic_order": "none"}, "notes_on_the_results": {"notes": ["With 1% less and more volume (steps of 0.01 in ln V), and the shape and atoms relaxed, the pressure changes by +0.25 and −0.24 GPa, which is a bulk modulus of 24.5 GPa. Each 1% of volume changes a by 0.44%, b by 0.16% and c by 0.30%, and the angles too.", "The r²SCAN+rVV10 gap changes by −26 meV when squeezed and by +27 meV when stretched, so dE/d ln V is 2.65 eV and dE/dP is −108.2 meV per GPa.", "The least direct gap changes by −30 meV when squeezed and by +29 meV when stretched, so its dE/d ln V is 2.91 eV and its dE/dP is −118.7 meV per GPa.", "Spin–orbit coupling may invert the bands, and these values, which leave it out, could then be far off."]}, "run_times": {"this_property": ["r²SCAN+rVV10 relaxation in a fixed cell, 7 runs (10 atoms, 150 k-points): from 11 s (1 step) to 23 s (6 steps) on 16 vCPUs (AMD EPYC), summing to 2.1 min.", "r²SCAN+rVV10 single point with band energies, 3 runs (10 atoms, 96 k-points): from 15 s (bands at 156 k-points) to 20 s (bands at 161 k-points) on 16 vCPUs (AMD EPYC), summing to 53 s.", "Together these used 48 vCPU-minutes."]}}